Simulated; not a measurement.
{"formula": "LaRh3", "space_group": "R-3m", "property": "pair of antisites", "of": {"defect": "La and Rh on each other's sites", "charge": 0}, "method": {"name": "r²SCAN supercell, relaxed in a fixed cell", "program": "dft", "known_error": "It wasn't checked against measurement; in our tests larger cells changed it by up to 0.52 eV, and may change it by more where the two atoms aren't neighbours or leave their sites."}, "notes": ["Two nearby atoms of unlike elements, from among La and Rh, were exchanged in a supercell of 48 atoms that repeats every 10.6 Å, and all atoms were relaxed in the fixed cell.", "An element's sites are numbered in the order in which the structure lists them."], "structure": {"cell": {"a": 5.318, "c": 26.576}, "sites": [["La", "3a", 0, 0, 0], ["La", "6c", 0, 0, 0.1382], ["Rh", "3b", 0, 0, 0.5], ["Rh", "6c", 0, 0, 0.3324], ["Rh", "18h", 0.1674, 0.8326, 0.2525]], "relaxed_in": "r²SCAN", "starting_structure": "a measured one from the Crystallography Open Database"}, "values": {"energy_to_exchange_two_nearby_atoms_eV": 2.26}, "ground_state": {"method": "r²SCAN", "program": "dft", "energy_above_hull_meV_per_atom": 0, "magnetic_order": "none"}, "notes_on_the_results": {"notes": ["The cheapest pair that stays exchanged is La2–Rh2 (4.81 Å), whose exchange takes 2.26 eV.", "The mean distance to the atoms that were nearest to each site goes from 3.22 to 3.27 Å with Rh on La2's site (3 La and 12 Rh, which end at 2.70 to 4.14 Å) and from 2.64 to 2.81 Å with La on Rh2's site (6 Rh). Those atoms are each site's nearest before the swap, and needn't be so afterwards. The distances that shorten by 0.4 Å or more, to under 3.6 Å, are 1 La–Rh from 3.67 to 2.92 Å and 2 La–Rh from 3.41 to 2.99 Å. One Rh atom moves by 0.7 Å.", "One La lies 6.0 Å away, about as far as the supercell reaches, yet its bond to one Rh, which is 5.2 Å from the defect, goes from 3.07 to 2.95 Å. So the distortion may be that of the defect and its copies together, and a lone one's may differ. A learned potential (PET-OMat) gave DFT its first guesses, and found no other low minimum by pushing the atoms around this pair, leaving aside any in which it goes back. Also relaxed: La2–Rh2 (4.77 Å), 0.20 eV higher; La2–Rh2 (5.16 Å), 0.37 eV higher; La2–Rh3 (3.07 Å), 0.59 eV higher; La2–Rh1 (3.16 Å), 1.17 eV higher; La2–Rh3 (3.41 Å), 1.23 eV higher; La1–Rh2 (6.14 Å) from its first guess, 1.28 eV higher; La1–Rh2 (6.14 Å) from a pushed guess, 1.48 eV higher; La1–Rh3 (5.09 Å), 2.24 eV higher; La1–Rh3 (5.07 Å), 2.35 eV higher. Part of that comparison is only on the relaxation's coarser k-points. La1–Rh2 (3.07 Å) and La1–Rh3 (3.42 Å) don't count, since on relaxing one of the two atoms goes back to its own site. A further pair was relaxed only with that potential, which puts La1–Rh1 (5.39 Å) higher, though it can misrank them."]}, "run_times": {"this_property": ["The learned potential PET-OMat, relaxations of a supercell with an antisite pair, 2 runs (48 atoms): 51 s (3 defect positions) and 60 s (9 defect positions) on 16 vCPUs (AMD EPYC).", "r²SCAN relaxation in a fixed cell, 14 runs (48 atoms, 16 k-points): from 28 s (6 steps) to 2.4 min (13 steps) on 16 vCPUs (AMD EPYC), summing to 14 min.", "r²SCAN single point, 27 runs: from 14 s (12 atoms, 864 k-points) to 3.2 min (48 atoms, 6×6×6 k-mesh) on 16 vCPUs (AMD EPYC), summing to 33 min.", "r²SCAN single point (12 atoms, 64 k-points): 8 s on 4 vCPUs (AMD EPYC).", "Together these used 13 vCPU-hours.", "Its runs, timed or not, include those on the perfect crystal."]}}